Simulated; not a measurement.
{"formula": "Er3SiO4(SeO3)2F", "space_group": "Pnna", "property": "band gap", "method": {"name": "HSE06, without phonons or spin–orbit coupling", "program": "our DFT code", "known_error": "In our tests on crystals other than halides to which it gave 4 to 6 eV, HSE06 missed 14 measured band gaps by 0.4 eV on average, nearly always too narrow, and 28 edges of absorption by as much, either way."}, "notes": ["Real 4f levels can lie within the gap, and absorb light below it.", "The remaining notes are on the crystal's structure and ground state.", "Er is calculated as trivalent, with its 4f electrons held in the core, so their moment and levels are left out. Its PAW file is pslibrary's, regenerated with an added f projector that was set by agreement with VASP."], "structure": {"cell": {"a": 5.859, "b": 15.27, "c": 10.21}, "sites": [["Er", "4c", 0.25, 0, 0.126], ["Er", "8e", 0.0686, 0.1524, 0.3867], ["Si", "4c", 0.25, 0, 0.6428], ["Se", "8e", 0.0278, 0.175, 0.883], ["O", "8e", 0.0181, 0.087, 0.9858], ["O", "8e", 0.0227, 0.5267, 0.7739], ["O", "8e", 0.1214, 0.7454, 0.0339], ["O", "8e", 0.1841, 0.6387, 0.2823], ["O", "8e", 0.23, 0.0888, 0.5537], ["F", "4d", 0.941, 0.25, 0.25]], "relaxed_in": "r²SCAN", "starting_structure": "a calculated one from the Materials Project"}, "values": {"band_gap_eV": 5.76, "gap_type": "direct", "valence_top_at": "Γ", "conduction_bottom_at": "Γ", "least_direct_gap_eV": 5.76}, "ground_state": {"method": "r²SCAN", "program": "our DFT code", "energy_above_hull_meV_per_atom": 0, "band_gap_eV": 4.74, "magnetic_order_without_4f_moments": "none"}, "run_times": {"this_property": ["Our DFT code, HSE06 single point with band energies (68 atoms, 6 k-points, bands at 7 k-points): 13 min on 32 vCPUs (Intel Xeon)."]}}